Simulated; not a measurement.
{"formula": "Sc2TiAuO", "space_group": "P4/mmm", "property": "relaxed structure and formation energy", "method": {"name": "r²SCAN", "program": "our DFT code", "known_error": "On compounds other than oxides and halides in our tests, it missed measured formation enthalpies by 0.06 eV per atom and volumes by 1.6% on average. Its competing phases and elements may have used any of our builds. Put on one zero, their energies agreed within 0.13 meV per atom in nine of ten, but about one magnetic run in fifty ended in another state."}, "notes": ["A learned potential took the relaxation's first steps, and DFT finished it. No distortion of lower symmetry was looked for, except any that an order of spins or orbitals brings, so the crystal may be unstable against one.", "The values with spin–orbit coupling rest on a further run, with no atom moved and the spins started along c. All the others leave it out. In our tests on six compounds, our DFT code and VASP differed by 0.01 eV per atom on average in the coupling's effect on the formation energy.", "The hull is built from a list of measured and predicted phases of these elements, in the same method. Most of those were relaxed by a learned potential and then loosely by DFT, which in a few left the potential's cell as it was.", "In our tests the cohesive energies of 22 transition metals missed by 0.4 eV per atom on average, and a compound carries its elements' errors in proportion.", "The states at the Fermi level are averaged over about 0.1 eV.", "The formation energy is relative to hcp Sc (ferromagnetic in r²SCAN, unlike the real metal; the moments lower that metal by about 40 meV per Sc atom), ω-Ti (lower in r²SCAN than its usual form), fcc Au and O₂ molecules.", "Our list of phases has no other structure of this formula, so none was compared."], "caution": "Some of these results are doubtful; see the notes after them.", "values": {"formation_energy_eV_per_atom": -1.634, "energy_above_hull_meV_per_atom": 63, "cohesive_energy_eV_per_atom": 5.43, "band_gap_eV": 0.0, "states_at_fermi_level_per_eV_per_atom": 0.33, "unenhanced_sommerfeld_coefficient_mJ_per_K2_per_mol_of_atoms": 0.77, "density_g_per_cm3": 7.45, "volume_Å3_per_atom": 15.63, "magnetic_order": "antiferromagnetic", "kind_of_order_is_decided_in_this_method": true, "net_moment_μB_per_formula_unit": 0.0, "formation_energy_with_spin_orbit_eV_per_atom": -1.654, "band_gap_with_spin_orbit_eV": 0.0, "states_at_fermi_level_with_spin_orbit_per_eV_per_atom": 0.34, "dimensions_of_bonding": 3, "is_polar": false, "nearest_neighbours_Å": {"Ti–O": 2.08, "Sc–O": 2.17, "Sc–Au": 3.01}, "neighbours": {"Sc": "2 O at 2.17 Å (180° apart), 4 Ti at 3.01 Å, 4 Au at 3.01 Å and 4 Sc at 3.06 Å", "Ti": "2 O at 2.08 Å (180° apart), 8 Sc at 3.01 Å and 4 Au at 3.06 Å", "Au": "8 Sc at 3.01 Å and 4 Ti at 3.06 Å [cuboctahedron]", "O": "2 Ti at 2.08 Å and 4 Sc at 2.17 Å [OTi₂Sc₄ octahedron]"}, "lowest_mixture_of_other_formulas": [{"formula": "Sc3AuO", "space_group": "I4/mcm", "share_of_atoms": 0.5, "formation_energy_eV_per_atom": -1.787, "structure_is_from": "OQMD"}, {"formula": "Ti3Au", "space_group": "Pm-3n", "share_of_atoms": 0.267, "formation_energy_eV_per_atom": -0.387, "structure_is_from": "the Materials Project"}, {"formula": "Sc2O3", "space_group": "Ia-3", "share_of_atoms": 0.167, "formation_energy_eV_per_atom": -3.857, "structure_is_from": "the Materials Project"}, {"formula": "ScAu", "space_group": "Cmcm", "share_of_atoms": 0.067, "formation_energy_eV_per_atom": -0.86, "structure_is_by_analogy": true}], "energy_above_that_mixture_meV_per_atom": 63}, "structure": {"cell": {"a": 4.331, "c": 4.167}, "sites": [["Sc", "2e", 0, 0.5, 0.5], ["Ti", "1a", 0, 0, 0], ["Au", "1c", 0.5, 0.5, 0], ["O", "1b", 0, 0, 0.5]], "relaxed_in": "r²SCAN", "before_relaxation": {"source": "a calculated one from the Alexandria database", "space_group": "P4/mmm", "cell": {"a": 4.369, "c": 4.16}, "sites": [["Sc", "2e", 0, 0.5, 0.5], ["Ti", "1a", 0, 0, 0], ["Au", "1c", 0.5, 0.5, 0], ["O", "1b", 0, 0, 0.5]]}}, "notes_on_the_results": {"notes": ["The ScAu in the mixture lies 5 meV per atom below a measured form, which is in space group Pm-3m (COD 1510291).", "Only some starts reach its moments, and DFT often gives such a metal moments that the real one lacks, so this one's may not be real."]}, "run_times": {"relaxation_and_ground_state": ["The learned potential PET-MAD, first guess at the structure, which DFT may not use (5 atoms): 12 s on 4 vCPUs (AMD EPYC).", "Our DFT code, r²SCAN single point, 13 runs: from 8 s (5 atoms, 108 k-points, spin-polarised) to 41 s (10 atoms, 8×8×8 k-mesh, spin-polarised) on 4 vCPUs (Intel Xeon), summing to 4.4 min.", "Our DFT code, r²SCAN relaxation, 4 runs (5 atoms, spin-polarised, 5 steps): from 23 s (490 k-points) to 39 s (432 k-points) on 4 vCPUs (Intel Xeon), summing to 2.0 min.", "Our DFT code, r²SCAN relaxation (10 atoms, 7×7×7 k-mesh, spin-polarised, 5 steps): 11 s on 16 vCPUs (Intel Xeon).", "Our DFT code, r²SCAN single point with band energies (10 atoms, 8×8×8 k-mesh, bands at 145 k-points, spin-polarised): 17 s on 16 vCPUs (Intel Xeon).", "Our DFT code, r²SCAN single point with density of states (10 atoms, 5×5×5 k-mesh, 10×10×10 k-mesh for the density of states, spin-polarised): 20 s on 16 vCPUs (Intel Xeon).", "Our DFT code, r²SCAN+SOC single point with density of states (10 atoms, 5×5×5 k-mesh, 10×10×10 k-mesh for the density of states): 2.1 min on 16 vCPUs (Intel Xeon).", "Together these used 73 vCPU-minutes."]}}